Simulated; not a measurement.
{"formula": "Cu2Al2Te3Se", "space_group": "C2", "property": "phonon spectrum", "method": {"name": "harmonic phonons by finite displacements in r²SCAN+rVV10", "program": "The DFT code for the forces and phonopy 4.13 for the dynamical matrices, with our own scripts for the force constants, their interpolation and the sums", "known_error": "In our tests of r²SCAN on insulators without moments, the highest optical frequency at Γ, without any longitudinal shift, was typically 1.3% from the measured one (91 crystals) and the entropy at 298 K 1.2% (62), with nine in ten within about 6 and 4%, but one soft polar mode was 30% too low. Those tests had phonopy's usual interpolation, and not this one, which hasn't been tested against measurement. It's least sure for the softest sound waves, which it can make too stiff or too soft, and so for the displacements, above all in layers, chains or molecules."}, "notes": ["The force constants are from frozen waves at 6 distinct wavevectors, on a superlattice that is at least 11 Å across.", "The LO–TO splitting is from Born charges and ε∞ found by perturbation theory with r²SCAN.", "The optical frequencies at Γ are without the shift of the longitudinal modes.", "The sums over the modes are given whether or not the crystal survives to each temperature, and leave out anharmonicity and thermal expansion.", "An instability between the calculated wavevectors could be missed, as could a weak one to a uniform strain.", "The Debye temperature is that of a Debye spectrum with the same mean frequency, and can lie far from the usual one, which rests on the sound waves.", "Wavevectors q are in the reciprocal axes of the conventional cell.", "The values leave out spin–orbit coupling.", "The remaining notes are on the crystal's structure and ground state.", "r²SCAN+rVV10 puts Cu's and Ag's filled d levels too high, so such a compound's gap is typically 0.6 to 1.1 eV too narrow, and can close."], "values": {"has_imaginary_modes": false, "highest_frequency_cm-1": 354, "optical_frequencies_at_gamma_cm-1": [60, 61, 83, 87, 90, 93, 145, 147, 152, 153, 165, 170, 171, 173, 186, 291, 306, 315, 320, 328, 343], "highest_longitudinal_frequency_at_gamma_cm-1": 352, "frequencies_at_zone_boundary_cm-1": {"q = (1/2, 1/2, 1/2)": [46, 46, 50, 52, 56, 61, 84, 86, 124, 133, 141, 149, 162, 166, 167, 171, 177, 186, 296, 310, 319, 328, 335, 350], "q = (1, 0, 0)": [49, 51, 57, 60, 68, 69, 69, 73, 106, 116, 150, 155, 162, 165, 166, 172, 176, 185, 295, 299, 323, 338, 346, 354], "q = (0, 0, 1/2)": [50, 57, 62, 69, 69, 76, 92, 92, 106, 113, 139, 149, 163, 163, 167, 174, 176, 186, 301, 303, 306, 326, 337, 348], "q = (1/2, 1/2, 0)": [51, 55, 61, 67, 70, 79, 89, 93, 109, 117, 134, 149, 158, 163, 170, 172, 175, 186, 290, 310, 312, 324, 332, 353], "q = (1, 0, 1/2)": [52, 53, 61, 68, 68, 79, 90, 90, 111, 120, 139, 143, 160, 161, 166, 174, 176, 186, 291, 302, 312, 332, 333, 351]}, "dispersion_cm-1": {"(ζ, 0, 0)": {"ζ = 0": [0, 0, 0, 60, 61, 83, 87, 89, 93, 145, 147, 152, 153, 165, 171, 171, 173, 187, 300, 306, 320, 324, 336, 343], "ζ = 1/4*": [17, 17, 29, 60, 61, 81, 85, 87, 91, 146, 148, 153, 153, 162, 169, 173, 175, 187, 299, 304, 321, 328, 337, 344], "ζ = 1/2*": [33, 33, 54, 59, 60, 78, 79, 82, 86, 144, 148, 154, 156, 160, 168, 173, 177, 186, 297, 301, 322, 335, 339, 348], "ζ = 3/4*": [45, 46, 57, 59, 67, 73, 74, 76, 91, 130, 149, 155, 160, 163, 167, 172, 177, 185, 295, 299, 322, 338, 344, 352], "ζ = 1": [49, 51, 57, 60, 68, 69, 69, 73, 106, 116, 150, 155, 162, 165, 166, 172, 176, 185, 295, 299, 323, 338, 346, 354]}, "(0, ζ, 0)": {"ζ = 0": [0, 0, 0, 60, 61, 83, 87, 90, 93, 146, 147, 153, 153, 165, 170, 172, 174, 186, 291, 309, 315, 328, 331, 352], "ζ = 1/4*": [33, 35, 53, 62, 64, 78, 83, 91, 95, 138, 139, 156, 157, 163, 170, 171, 174, 186, 290, 311, 314, 327, 329, 352], "ζ = 1/2*": [52, 55, 55, 62, 80, 81, 86, 92, 103, 127, 128, 153, 154, 165, 170, 173, 175, 186, 291, 311, 312, 327, 330, 353], "ζ = 3/4*": [50, 56, 56, 67, 68, 75, 76, 81, 112, 120, 138, 153, 156, 166, 168, 173, 176, 186, 294, 305, 316, 331, 341, 353], "ζ = 1": [49, 51, 57, 60, 68, 69, 69, 73, 106, 116, 150, 155, 162, 165, 166, 172, 176, 185, 295, 299, 323, 338, 346, 354]}, "(0, 0, ζ)": {"ζ = 0": [0, 0, 0, 60, 61, 83, 87, 89, 93, 145, 147, 152, 153, 165, 170, 171, 173, 188, 300, 306, 315, 320, 343, 343], "ζ = 1/8*": [17, 21, 32, 62, 62, 80, 85, 89, 94, 141, 148, 153, 156, 164, 169, 171, 174, 187, 300, 305, 314, 321, 342, 344], "ζ = 1/4*": [32, 39, 61, 63, 64, 77, 81, 88, 95, 134, 145, 153, 158, 165, 167, 172, 175, 186, 300, 304, 311, 323, 341, 346], "ζ = 3/8*": [44, 53, 61, 65, 74, 78, 88, 91, 94, 124, 141, 150, 160, 165, 167, 173, 176, 186, 300, 304, 308, 324, 338, 348], "ζ = 1/2": [50, 57, 62, 69, 69, 76, 92, 92, 106, 113, 139, 149, 163, 163, 167, 174, 176, 186, 301, 303, 306, 326, 337, 348]}}, "density_of_states": {"bin_width_cm-1": 20, "percent_of_modes": [0, 1, 12, 13, 8, 2, 7, 9, 18, 4, 0, 0, 0, 0, 4, 8, 8, 5]}, "mean_frequency_cm-1": 167, "mean_frequency_by_element_cm-1": {"Cu": 123, "Al": 289, "Te": 119, "Se": 155}, "debye_temperature_of_the_mean_frequency_K": 320, "widest_gap_cm-1": 102, "branch_groups": [{"branches": 17, "range_cm-1": [0, 178], "kinetic_energy_percent": {"Te": 49, "Cu": 33, "Se": 12}}, {"branches": 1, "range_cm-1": [185, 188], "kinetic_energy_percent": {"Se": 56, "Cu": 38}}, {"branches": 6, "range_cm-1": [290, 354], "kinetic_energy_percent": {"Al": 86}}], "zero_point_energy_meV_per_atom": 31.0, "vibrational_free_energy_meV_per_atom": {"50 K": 30, "100 K": 25, "200 K": 3, "298 K": -29, "600 K": -171, "1000 K": -419}, "vibrational_entropy_J_per_K_mol_atoms": {"50 K": 5.3, "100 K": 13.9, "200 K": 27.1, "298 K": 36.1, "600 K": 52.9, "1000 K": 65.5}, "isochoric_heat_capacity_J_per_K_mol_atoms": {"50 K": 8.9, "100 K": 16.0, "200 K": 21.6, "298 K": 23.3, "600 K": 24.5, "1000 K": 24.8}, "isochoric_specific_heat_at_298_K_J_per_g_K": 0.29, "mean_on_site_force_constant_N_per_m": {"Cu": 66, "Al": 144, "Te": 139, "Se": 138}, "rms_displacement_along_one_axis_at_298_K_Å": {"Cu": 0.127, "Al": 0.103, "Te": 0.099, "Se": 0.099}, "rms_displacement_along_one_axis_at_0_K_Å": {"Cu": 0.052, "Al": 0.053, "Te": 0.039, "Se": 0.043}, "rms_displacement_by_axis_at_298_K_Å": {"Cu": {"a": 0.126, "b": 0.128, "c": 0.129}, "Al": {"a": 0.101, "b": 0.105, "c": 0.103}, "Te": {"a": 0.1, "b": 0.099, "c": 0.098}, "Se": {"a": 0.095, "b": 0.098, "c": 0.1}}}, "structure": {"cell": {"a": 13.076, "b": 5.901, "c": 5.909, "beta": 116.39}, "sites": [["Cu", "4c", 0.1195, 0, 0.8569], ["Al", "4c", 0.1204, 0.474, 0.3827], ["Te", "2a", 0, 0.7421, 0], ["Te", "4c", 0.2498, 0.7359, 0.7594], ["Se", "2b", 0, 0.236, 0.5]], "relaxed_in": "r²SCAN+rVV10", "starting_structure": "a calculated one from the Open Quantum Materials Database"}, "ground_state": {"method": "r²SCAN+rVV10", "program": "dft", "energy_above_hull_meV_per_atom": 13, "magnetic_order": "none"}, "notes_on_the_results": {"notes": ["For the interpolation, each force constant, apart from the dipoles' part, which is summed by Ewald's method, is shared among its pair's periodic images, with weights that fall as the seventh power of their distance, and the shares are then adjusted to meet Born and Huang's conditions of rotational invariance and zero stress. That leaves the modes at the superlattice's own wavevectors as they were calculated.", "The zone's boundary is listed only where a wave doubles the cell. The softest mode there has 61% of its kinetic energy on Te and 34% on Cu. Cu moves furthest.", "The dispersion's lines are in the reciprocal axes of the conventional cell, and run from Γ up to the wave that doubles the primitive cell. A point with * is interpolated, which is least sure for the lowest branches, and can make a real mode imaginary, or an imaginary one real. At ζ = 0 the longitudinal modes have their shift for that direction."]}, "run_times": {"this_property": ["r²SCAN+rVV10 single point, 27 runs (8 atoms, 128 k-points): 23 to 40 s each on 4 vCPUs (AMD EPYC), summing to 15 min.", "r²SCAN+rVV10 single point, 87 runs (16 atoms, 64 k-points): 14 to 30 s each on 16 vCPUs (AMD EPYC), summing to 30 min.", "r²SCAN DFPT permittivity and Born charges with their ground state (8 atoms, 128 k-points, further k-points of its own for the field's response): 50 s on 16 vCPUs (AMD EPYC).", "phonopy, phonon spectrum and thermal properties from given force constants (8 atoms): 3 s on 4 vCPUs (AMD EPYC).", "phonopy, phonon spectrum and thermal properties from given force constants (8 atoms): 16 s on 1 vCPU (Intel Xeon).", "phonopy, phonon density of states from given force constants (8 atoms): 6 s on 1 vCPU (Intel Xeon).", "phonopy, phonon dispersion from given force constants (8 atoms): 1 s on 1 vCPU (Intel Xeon).", "Together these used 9.1 vCPU-hours."]}}